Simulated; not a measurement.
{"formula": "CaPt12B6", "space_group": "R-3m", "property": "electric field gradients and quadrupole couplings", "method": {"name": "r²SCAN", "program": "dft", "known_error": "These runs use's own PAW data, which differ from the ground state's."}, "notes": ["The gradients are for atoms at rest. Vzz is the tensor's principal value of largest size. A coupling is the size of eQVzz/h, for the isotope's tabulated quadrupole moment Q (Stone, IAEA, INDC(NDS)-0833, 2021). A site's number counts its element's sites in the structure's order.", "Spin–orbit coupling is left out, which can move the gradients at and beside Pt. In our tests it moved some heavy elements' by next to nothing, and Bi's in Bi₂Se₃ by over half."], "caution": "Some of these results are doubtful; see the notes after them.", "values": {"sites": {"Ca": {"Vzz_1e21_V_per_m2": -0.96, "asymmetry": 0.0, "isotope": "43Ca", "quadrupole_coupling_size_MHz": 0.945, "highest_NQR_line_MHz": 0.203}, "Pt1": {"Vzz_1e21_V_per_m2": 14.8, "asymmetry": 0.77, "Vzz_axis": "at 82° to its shortest bond (to B)"}, "Pt2": {"Vzz_1e21_V_per_m2": 16.9, "asymmetry": 0.24, "Vzz_axis": "at 69° to its shortest bond (to B)"}, "B": {"Vzz_1e21_V_per_m2": 1.68, "asymmetry": 0.0, "isotope": "11B", "quadrupole_coupling_size_MHz": 1.65, "highest_NQR_line_MHz": 0.823}}}, "structure": {"cell": {"a": 11.011, "c": 7.975}, "sites": [["Ca", "3a", 0, 0, 0], ["Pt", "18g", 0.3764, 0, 0.5], ["Pt", "18h", 0.0959, 0.9041, 0.3738], ["B", "18h", 0.1188, 0.8812, 0.668]], "relaxed_in": "r²SCAN", "starting_structure": "a guess, made by putting other elements into another crystal's structure, and relaxing or resizing it with learned potentials"}, "ground_state": {"method": "r²SCAN", "program": "dft", "energy_above_hull_meV_per_atom": 131, "magnetic_order": "none"}, "notes_on_the_results": {"notes": ["By Löwdin's projections in the DFT code, Pt1's d orbitals hold 8.89 electrons, and dxy + dx²−y² − (dxz + dyz)/2 − dz² is −0.28, with z along the axis of Vzz; Pt2's d orbitals hold 8.86 electrons, and dxy + dx²−y² − (dxz + dyz)/2 − dz² is −0.11, with z along the axis of Vzz. These counts move charge from anions to cations, so they compare only between sites with like neighbours, and to about 0.03 electron. A positive imbalance makes Vzz more positive, but uneven p orbitals, which aren't counted, often outweigh it.", "The gradient at Pt1 and Pt2 is what is left of large parts that cancel.", "At Ca and B, a coarser mesh of k-points may change the gradient by up to a quarter, or by 0.04 × 10²¹ V/m² where it is small.", "We haven't compared a gradient at Pt1 and Pt2 with measurement, so the known error doesn't cover it."]}, "run_times": {"this_property": ["r²SCAN single point with electric field gradients (19 atoms, 9×9×9 k-mesh): 2.2 min on 4 vCPUs (Intel Xeon).", "r²SCAN single point with electric field gradients on a coarser k-mesh as a check (19 atoms, 7×7×7 k-mesh): 8.0 min on 4 vCPUs (Intel Xeon).", "r²SCAN single point (19 atoms, 7×7×7 k-mesh): 18 s on 16 vCPUs (Intel Xeon).", "Together these used 46 vCPU-minutes."]}}